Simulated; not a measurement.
{"formula": "Cu2MgGeTe4", "space_group": "I-42m", "property": "point defect", "of": {"defect": "Mg on Ge's site"}, "method": {"name": "r²SCAN+rVV10 supercell at one k-point, searched from several starting structures in PBEsol, corrected for its size, and set against HSE06's band edges", "program": "VASP 6.6.1, with our DFT code for the band edges and the permittivity, and pydefect 0.10.1 for the correction", "known_error": "This sort of defect wasn't checked systematically, but donors' levels deeper than 0.1 eV were 0.4 eV from measured ones on average, and anion vacancies' 0.6 eV; formation energies were 0.5 eV off for Schottky and Frenkel pairs, nearly all in halides, and a like calculation of neutral oxygen vacancies was 0.8 eV off."}, "notes": ["Charges from 0 to −2 were calculated, in a supercell of 48 atoms whose images lie 11.4 Å apart. There, at one mean-value k-point, away from Γ, VASP relaxed nine defect structures with PBEsol, and then, with r²SCAN+rVV10, the best at each charge that the defect held. A relaxation stops, often at its first step in the second functional, once it is predicted to gain under 4 meV more in the first or 8 meV in the second, and that gain is counted. One that runs out of steps may have up to 50 meV left. The size correction (after Kumagai and Oba) uses a static permittivity of 11.1 to 12.3 by axis, from our DFT code's perturbation theory with r²SCAN. That functional gives this crystal a direct gap of only 0.43 eV, so the permittivity is a rough one, from a coarse k-mesh that avoids the points of high symmetry.", "The remaining notes are on the crystal's structure and ground state.", "The ground state's two gaps alone don't show whether spin–orbit coupling has inverted the bands.", "r²SCAN+rVV10 puts Cu's and Ag's filled d levels too high, so such a compound's gap is typically 0.6 to 1.1 eV too narrow, and can close.", "With spin–orbit coupling a gap in r²SCAN+rVV10 is usually too narrow, unless the bands are inverted, so it needn't be nearer the real one than the gap without."], "caution": "Some of these results are doubtful; see the notes after them.", "structure": {"cell": {"a": 6.142, "c": 11.887}, "sites": [["Cu", "4d", 0, 0.5, 0.25], ["Mg", "2a", 0, 0, 0], ["Ge", "2b", 0, 0, 0.5], ["Te", "8i", 0.2379, 0.2379, 0.3636]], "relaxed_in": "r²SCAN+rVV10", "starting_structure": "a calculated one from the Alexandria database"}, "values": {"host_band_gap_eV": 0.88, "stable_charges": [0, -1, -2], "further_charges_may_be_stable": true, "transition_levels": [{"charges": "0/-1", "above_valence_band_eV": 0.05, "below_conduction_band_eV": 0.82, "kind": "probably a shallow acceptor"}, {"charges": "-1/-2", "above_valence_band_eV": 0.33, "below_conduction_band_eV": 0.55}], "formation_energy_with_fermi_level_at_valence_band_top_eV": {"0": 1.7, "-1": 1.75, "-2": 2.09}, "formation_energy_with_fermi_level_in_mid_gap_eV": 1.21, "growth_for_these_energies": {"favours_the_defect": "most", "chemical_potentials_from_elements_at_0_K_eV": {"Mg": -1.92, "Ge": 0.0}, "in_equilibrium_with": ["the phases into which the crystal would decompose, in its place", "solid GeTe from Alexandria", "solid MgTe from the Materials Project"]}, "unpaired_electrons": {"0": null, "-1": 1, "-2": 0}}, "ground_state": {"method": "r²SCAN+rVV10", "program": "our DFT code", "energy_above_hull_meV_per_atom": 31, "magnetic_order": "none"}, "notes_on_the_results": {"notes": ["Aligned by the mean electrostatic potential, HSE06's valence-band top lies 0.41 eV below r²SCAN+rVV10's, and its conduction-band bottom 0.10 eV above r²SCAN+rVV10's, whose gap is 0.36 eV with the supercell's settings. These values leave out spin–orbit coupling, which narrows the ground state's gap by 0.15 eV. Unless it is said below, a deep level stays put while those edges move, so its depth changes by that edge's shift.", "At a charge of 0 and −1 the hole has a wide orbital made of the band's own states, so that hole's energy is counted from the valence-band top, and moves with it from r²SCAN to HSE06.", "At a charge of −2, it has 4 Te at 2.71 Å, where Ge had 4 Te at 2.63 Å. At a charge of −1, with one unpaired electron, it has 4 Te at 2.72 Å, where Ge had 4 Te at 2.63 Å. At a charge of 0, it has 4 Te at 2.71 to 2.74 Å, where Ge had 4 Te at 2.63 Å.", "These energies put the crystal 31 meV per atom above its competing phases of other formulas, so it is taken as level with them, which narrows the chemical potentials' range or fixes them.", "The following capture's numbers are only for information, and aren't settled, since a carrier has a wide orbital, which so small a cell confines. At a charge of −1 the defect can capture an electron from the conduction-band bottom, which frees 0.55 eV. The atoms then move, by 0.7 amu^½ Å in mass-weighted distance, and give 0.03 eV to phonons, so the emission peaks at 0.51 eV. Of that relaxation, 0.02 eV is the correction for the cell's size, mostly for the ions' polarisation beyond it. The motion and its forces are only those within the cell. They relax too little within the cell for the phonons' energy to be told from noise, but by a classical estimate the band is 0.10 eV wide at half its height at 300 K. The two states' parabolas cross 2.0 eV up, which is the classical barrier to capture without light. Any error in HSE06's gap passes into these energies.", "The spin isn't settled, since with two unpaired electrons the charge of 0 lies only about 0.09 eV higher than with none. No run was made at a positive charge, since the search stops where PBEsol shows no level of the defect's own for more holes, so such a state isn't ruled out.", "The level (0/−1) is probably shallow, since nearly all of its depth is the correction for the cell's size. Each charge's spin was chosen at a k-point that splits degenerate levels, and in PBEsol unless another came close there, so a higher one may be the true one. This Mg has no valence electron left to give once the defect's charge is −2, so at 0 the further holes are on the host's atoms. Only the nearest neighbours are listed, so longer bonds may be left out."]}, "run_times": {"this_property": ["Our DFT code, r²SCAN single point, 2 runs (8 atoms): 12 s (75 k-points) and 17 s (200 k-points) on 4 vCPUs (Intel Xeon 6975P-C).", "Our DFT code, r²SCAN single point with band energies, 3 runs (8 atoms): from 18 s (75 k-points, bands at 4 k-points) to 72 s (5×5×5 k-mesh, bands at 70 k-points) on 4 vCPUs, summing to 1.9 min.", "Our DFT code, HSE06 single point with band energies (8 atoms, 75 k-points, bands at 2 k-points): 58 s on 16 vCPUs (AMD EPYC).", "Our DFT code, HSE06 single point (8 atoms, 75 k-points): 30 s on 16 vCPUs (AMD EPYC).", "Our DFT code, r²SCAN DFPT permittivity and Born charges with their ground state (8 atoms, 32 k-points): 7.1 min on 4 vCPUs (Intel Xeon 6975P-C).", "Our DFT code, r²SCAN DFPT Γ-point phonons with their ground state (8 atoms, 32 k-points): 16 min on 4 vCPUs (AMD EPYC 9R45).", "pydefect, finite-size charge corrections, 9 runs: 2 to 3 s each on 4 vCPUs (AMD EPYC), summing to 19 s.", "Its runs, timed or not, include those on the perfect crystal, and any on an element, but not those behind its hull of competing phases."]}}